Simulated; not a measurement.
{"formula": "Cu2CdSnTe3S", "space_group": "Cm", "property": "point defect", "of": {"defect": "interstitial H"}, "method": {"name": "HSE06 supercell at one k-point, with the atoms held where r²SCAN+rVV10 left them after a search in PBEsol, and corrected for its size", "program": "VASP 6.6.1, with our DFT code for the band gap and the permittivities, and pydefect 0.10.1 for the correction", "known_error": "Hydrogen's levels were 0.09 eV from measured ones on average in eight semiconductors."}, "notes": ["Charges from +1 to −1 were calculated, in a supercell of 48 atoms whose images lie 11.3 Å apart. There, at one mean-value k-point, away from Γ, VASP relaxed twelve defect structures with PBEsol, and then, with r²SCAN+rVV10, the best at each charge that the defect held. A relaxation stops, often at its first step in the second functional, once it is predicted to gain under 4 meV more in the first or 8 meV in the second, and that gain is counted. One that runs out of steps may have up to 50 meV left. The size correction (after Kumagai and Oba) uses a static permittivity of 12.5 to 14.3 by axis, from our DFT code's perturbation theory with r²SCAN. That functional gives this crystal a direct gap of only 0.22 eV, so the permittivity is a rough one, from a coarse k-mesh that avoids the points of high symmetry.", "Only its likeliest places were calculated, so a lower one may have been missed. Only the nearest neighbours are listed, so longer bonds may be left out.", "A shallow level's depth isn't the hybrid's own, since the model takes its mass and permittivity from the study in r²SCAN.", "The remaining notes are on the crystal's structure and ground state.", "The ground state's two gaps alone don't show whether spin–orbit coupling has inverted the bands.", "r²SCAN+rVV10 puts Cu's and Ag's filled d levels too high, so such a compound's gap is typically 0.6 to 1.1 eV too narrow, and can close."], "structure": {"cell": {"a": 8.544, "b": 8.569, "c": 7.3, "beta": 125.2}, "sites": [["Cu", "4b", 0, 0.2241, 0], ["Cd", "2a", 0.4687, 0, 0.4588], ["Sn", "2a", 0.0053, 0, 0.4693], ["Te", "2a", 0.6062, 0, 0.1873], ["Te", "4b", 0.1336, 0.25, 0.763], ["S", "2a", 0.101, 0, 0.2046]], "relaxed_in": "r²SCAN+rVV10", "starting_structure": "a calculated one from the Open Quantum Materials Database"}, "values": {"host_band_gap_eV": 0.73, "stable_charges": [1, 0], "transition_levels": [{"charges": "+1/0", "above_valence_band_eV": 0.71, "below_conduction_band_eV": 0.02, "kind": "shallow donor"}]}, "ground_state": {"method": "r²SCAN+rVV10", "program": "our DFT code", "energy_above_hull_meV_per_atom": 32, "magnetic_order": "none"}, "notes_on_the_results": {"notes": ["VASP then ran HSE06 on three of the defect's structures and on the perfect cell, with the atoms held. Those are the states that were stable in r²SCAN or might become so, and the hybrid hasn't tested any other charge. The valence-band top is the perfect cell's highest level, moved by r²SCAN's step from its k-point to the true top, and the gap of 0.7 eV is HSE06's by our DFT code. These values leave out spin–orbit coupling, which narrows the ground state's gap by 0.08 eV.", "As the Fermi level rises through the gap, the defect's charge goes from +1 to 0. (+1/0) is shallow: no deeper state of its electron was found, and a hydrogen-like model with a calculated band mass of 0.23 free-electron masses binds it by roughly 0.017 eV. No negative state was found to be stable in the gap (though the crossing (+1/−1) lies only 0.04 eV inside the conduction band).", "Counting from the valence-band top, the study from r²SCAN+rVV10's energies, in the same gap, has (+1/−1) at 0.61 eV.", "At a charge of +1, it has 1 S at 1.38 Å, and one Cu atom has moved 0.9 Å away from it."]}, "run_times": {"this_property": ["Our DFT code, r²SCAN single point, 2 runs (8 atoms): 8 s (45 k-points) and 16 s (180 k-points) on 4 vCPUs (AMD EPYC).", "Our DFT code, r²SCAN single point with band energies (8 atoms, 5×5×5 k-mesh, bands at 172 k-points): 20 s on 16 vCPUs (AMD EPYC).", "Our DFT code, r²SCAN single point with band energies, 2 runs (8 atoms, 5×5×5 k-mesh): 13 s (bands at 10 k-points) and 15 s (bands at 15 k-points) on 4 vCPUs (AMD EPYC).", "Our DFT code, HSE06 single point with band energies, 2 runs (8 atoms, 75 k-points): 96 s (bands at 5 k-points) and 2.2 min (bands at 3 k-points) on 16 vCPUs.", "Our DFT code, HSE06 single point (8 atoms, 75 k-points): 1.9 min on 16 vCPUs (Intel Xeon).", "Our DFT code, r²SCAN single point with band energies (8 atoms, 100 k-points, bands at 4 k-points): 23 s on 4 vCPUs (Intel Xeon 6975P-C).", "Our DFT code, r²SCAN DFPT permittivity and Born charges with their ground state (8 atoms, 45 k-points): 7.6 min on 4 vCPUs (AMD EPYC 9R45).", "Our DFT code, r²SCAN DFPT Γ-point phonons with their ground state (8 atoms, 45 k-points): 41 min on 4 vCPUs (Intel Xeon 6975P-C).", "pydefect, finite-size charge corrections, 14 runs: 1 to 3 s each on 4 vCPUs (AMD EPYC), summing to 33 s.", "Its runs, timed or not, include those on the perfect crystal, and the semilocal search for the defect's structures."]}}